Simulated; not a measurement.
{"formula": "Sr2YbNbO6", "space_group": "P2_1/c", "property": "band gap", "method": {"name": "HSE06, without phonons or spin–orbit coupling", "program": "dft", "known_error": "We have no test on such magnets, and in our tests on 44 magnetic insulators of 3d metals HSE06 missed the measured gap by 0.7 eV on average."}, "notes": ["Whether the gap is direct is judged in the zone of the magnetic cell, which is twice as large as the crystal's primitive cell and folds its bands.", "Spin–orbit coupling, which is left out, splits a partly filled f shell, and may change this gap markedly.", "The remaining notes are on the crystal's structure and ground state.", "r²SCAN binds trivalent Yb too weakly, by about 0.6 eV for each Yb atom beyond its usual error, and divalent YbCl₂ by 0.4, in our tests against measurement. It also puts Yb's filled 4f levels too high, which narrows the gap of a compound of divalent Yb or closes it.", "r²SCAN can choose the wrong magnetic order, or give one to a crystal that really has none."], "caution": "The crystal's structure or ground state is in some doubt; see the notes after the results.", "values": {"band_gap_eV": 4.87, "gap_type": "direct", "least_direct_gap_eV": 4.87, "band_gap_with_spin_orbit_eV": null}, "structure": {"cell": {"a": 5.787, "b": 5.833, "c": 10.012, "beta": 125.1}, "sites": [["Sr", "4e", 0.2572, 0.0334, 0.7498], ["Yb", "2a", 0, 0, 0], ["Nb", "2d", 0.5, 0, 0.5], ["O", "4e", 0.1865, 0.0221, 0.2631], ["O", "4e", 0.2659, 0.7023, 0.0385], ["O", "4e", 0.3433, 0.226, 0.0429]], "relaxed_in": "r²SCAN", "starting_structure": "a measured one from the Crystallography Open Database"}, "ground_state": {"method": "r²SCAN", "program": "dft", "energy_above_hull_meV_per_atom": 0, "band_gap_eV": 1.04, "band_gap_with_spin_orbit_eV": 0.81, "magnetic_order": "antiferromagnetic"}, "notes_on_the_results": {"notes": ["HSE06 with spin–orbit coupling isn't set up here for magnets. The change that the coupling makes in r²SCAN would leave a gap of 4.64 eV, but what it does to this partly filled shell there needn't hold in HSE06.", "The remaining notes are on the crystal's structure and ground state.", "The ground state's band edges weren't searched for again with spin–orbit coupling, so its gap with that may be too wide."]}, "run_times": {"this_property": ["HSE06 single point with band energies (40 atoms, 12 k-points, bands at 5 k-points, spin-polarised): 19 min on 32 vCPUs (AMD EPYC)."]}}